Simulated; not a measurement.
{"formula": "CsGdCdSe3", "space_group": "Cmcm", "property": "relaxed structure and ground state", "method": {"name": "vdW-DF3-opt2", "program": "VASP 6.6.1", "in_general": "The crystal is relaxed with density functional theory in VASP, a plane-wave PAW code, using vdW-DF3-opt2, a nonlocal van der Waals functional, with spin. DFT starts from a learned potential's guess (PET-MAD or PET-OMat) where that lies near the starting structure, and from the starting structure too where the guess goes far. A few collinear magnetic orders are tried wherever a moment survives, and the relaxation keeps the starting symmetry unless such an order lowers it. All this is at 0 K, for perfectly ordered crystals, without zero-point energy, spin–orbit coupling or a Hubbard U. VASP gives the energies, forces and stresses, and our own optimiser moves the atoms and the cell, with the stress corrected for the finite cutoff."}, "structure": {"cell": {"a": 4.281, "b": 15.731, "c": 11.115}, "sites": [["Cs", "4c", 0, 0.2561, 0.25], ["Gd", "4a", 0, 0, 0], ["Cd", "4c", 0, 0.5417, 0.25], ["Se", "4c", 0, 0.9382, 0.25], ["Se", "8f", 0, 0.3772, 0.5453]], "relaxed_in": "vdW-DF3-opt2", "starting_structure": "a measured one from the Crystallography Open Database", "before_relaxation": {"space_group": "Cmcm", "cell": {"a": 4.278, "b": 15.832, "c": 11.155}, "sites": [["Cs", "4c", 0, 0.2577, 0.25], ["Gd", "4a", 0, 0, 0], ["Cd", "4c", 0, 0.5417, 0.25], ["Se", "4c", 0, 0.9404, 0.25], ["Se", "8f", 0, 0.3786, 0.5471]]}}, "values": {"volume_Å3_per_atom": 31.19, "density_g_per_cm3": 5.67, "formation_energy_eV_per_atom": -1.399, "band_gap_eV": 1.38, "least_direct_gap_eV": 1.38, "magnetic_order": "antiferromagnetic", "net_spin_moment_μB_per_formula_unit": 0.0, "largest_atomic_spin_moment_μB": 6.88}, "measured": ["Measured at 153 K: a = 4.278 Å, b = 15.832 Å and c = 11.155 Å (Mitchell et al., Inorganic Chemistry, 2003; COD 4313792). The relaxed volume is 0.9% smaller. In the measured cell, the relaxed fractional coordinates put every atom within 0.04 Å of its measured place."], "notes_on_the_results": {"notes": ["Relaxed CsGdCdSe₃: space group Cmcm, 12 atoms in the primitive cell, 31.19 Å³ per atom, 5.67 g/cm³", "Neighbours: Cs has 8 Se (2 at 3.58, 4 at 3.76 and 2 at 3.79 Å). Gd has 6 Se (4 at 2.93 and 2 at 2.94 Å) [GdSe₆ octahedron, angles 86 to 94°]. Cd has 4 Se (2 at 2.61 and 2 at 2.69 Å) [CdSe₄ tetrahedron, angles 105 to 121°]. Se1 has 2 Cd at 2.69 Å, 2 Gd at 2.94 Å and 2 Cs at 3.58 Å. Se2 has 1 Cd at 2.61 Å, 2 Gd at 2.93 Å and 3 Cs (2 at 3.76 and 1 at 3.79 Å). The shortest Gd–Cd distance is 3.57 Å and Cs–Cd 3.99 Å.", "Formation energy: −1.399 eV per atom, from bcc Cs (space group Im-3m), hcp Gd (space group P6_3/mmc, antiferromagnetic in vdW-DF3-opt2, unlike the real metal), hcp Cd (space group P6_3/mmc) and trigonal Se (space group P3_121).", "Magnetism: antiferromagnetic, with no net moment. Spins are opposed in all of the Gd–Gd pairs at 4.28 Å and in all at 5.56 Å. The spins form alternating (112) layers, 3.3 Å apart. The pairs that Se bridges at over 140° are Gd–Se–Gd at 5.56 Å (141°), all opposed. The moments within atomic spheres, whose radii are about 0.4 of each atom's shortest bond and so grow with it, are Gd ±6.88 μB.", "This is the lowest state found from nine collinear starts. On the structure relaxed from parallel spins, rougher runs with fewer k-points give the states these energies in meV per Gd, by the share of Gd–Gd pairs that are opposed: all at 4.28 Å, half at 5.56 Å and half at 8.15 Å, −5.5; this order (all at 4.28 Å, all at 5.56 Å and half at 8.15 Å), −5.2; all at 4.28 Å, none at 5.56 Å and half at 8.15 Å, −3.8; none at 4.28 Å, all at 5.56 Å and all at 8.15 Å, −1.7; parallel, 0. With the full k-points, and relaxed only where that promised a gain, this state lies 4.6 meV per Gd below parallel spins. This order promised next to none, so its structure is the one to which the parallel start relaxed. The order that is lowest in the list ends 0.6 meV per Gd above this one. The list leaves out further states, from −1.6 up.", "Band gap (vdW-DF3-opt2): 1.38 eV, direct. That is in the zone of the magnetic cell, which is twice as large as the crystal's primitive cell and folds its bands."]}, "run_times": {"this_calculation": ["VASP, vdW-DF3-opt2 single point, 7 runs (12 atoms, spin-polarised): from 68 s (16 k-points, light settings) to 5.7 min (81 k-points) on 16 vCPUs, summing to 17 min.", "VASP, vdW-DF3-opt2 single point, 10 runs (24 atoms, spin-polarised): from 2.4 min (12 k-points, light settings) to 19 min (40 k-points) on 32 vCPUs, summing to 75 min.", "The learned potential PET-OMat, finite-difference Hessian to precondition DFT's relaxation (12 atoms): 11 s on 4 vCPUs (Intel Xeon).", "VASP, vdW-DF3-opt2 relaxation (12 atoms, 20 k-points, spin-polarised, 4 steps): 6.2 min on 16 vCPUs (Intel Xeon).", "VASP, vdW-DF3-opt2 single point with band energies (24 atoms, 40 k-points, bands at 80 k-points, spin-polarised): 47 min on 32 vCPUs (Intel Xeon).", "Together these used 71 vCPU-hours."]}}